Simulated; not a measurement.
{"formula": "V3MoO6", "space_group": "R3", "property": "band gap", "method": {"name": "HSE06, without phonons or spin–orbit coupling", "program": "our DFT code", "known_error": "In our tests on 44 magnetic insulators of 3d metals, HSE06 missed the measured gap, mostly an edge of absorption, by 0.7 eV on average, and was usually too wide."}, "notes": ["Whether the gap is direct is judged in the zone of the magnetic cell, which is twice as large as the crystal's primitive cell and folds its bands.", "An atomic sphere holds only a third to three quarters of a 4d or 5d ion's spin.", "The remaining notes are on the crystal's structure and ground state.", "The gap in r²SCAN+U may be too narrow, but a U on Mo or W can also open a gap in a crystal that is really a metal.", "r²SCAN+U can choose the wrong magnetic order, or give one to a crystal that really has none.", "In r²SCAN+U, our DFT code puts Mo₂O₃, of which our lists have no measured sample, 0.2 eV per Mo below a mixture of Mo and MoO₂, while VASP, whose U acts on differently defined d orbitals, puts it 0.1 above. So the energy of a reaction in which trivalent Mo changes its valence is unsure by a few tenths of an eV per Mo, which can bear on the energy above the hull."], "caution": "Some of these results are doubtful; see the notes after them.", "structure": {"cell": {"a": 5.098, "c": 14.123}, "sites": [["V", "3a", 0, 0, 0], ["V", "3a", 0, 0, 0.1992], ["V", "3a", 0, 0, 0.5005], ["Mo", "3a", 0, 0, 0.6973], ["O", "9b", 0.0048, 0.687, 0.5975], ["O", "9b", 0.0143, 0.3066, 0.1011]], "relaxed_in": "r²SCAN+U (U = 1 eV on V and 2.7 eV on Mo)", "starting_structure": "a calculated one from the Materials Project"}, "values": {"band_gap_eV": 1.93, "gap_type": "indirect", "least_direct_gap_eV": 1.96, "sizes_of_the_largest_moments_within_atomic_spheres_μB": {"Mo": 1.55, "V": 1.53}}, "ground_state": {"method": "r²SCAN+U", "program": "our DFT code", "energy_above_hull_meV_per_atom": 13, "band_gap_eV": 0.82, "magnetic_order": "antiferromagnetic"}, "notes_on_the_results": {"notes": ["HSE06 can hold up moments and open a false gap in a compound of a 4d or 5d metal that is really a metal, as many ruthenates and molybdates are."]}, "run_times": {"this_property": ["Our DFT code, HSE06 single point with band energies (20 atoms, 32 k-points, bands at 3 k-points, spin-polarised): 1.7 min on 16 vCPUs (AMD EPYC)."]}}